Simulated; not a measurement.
{"material": "amorphous Hf₇₅Al₁₉Si₆ oxide", "family": "amorphous high-κ oxides", "design": {"base": "Hf", "second": "Si", "second_percent": 6, "third": "Al", "third_percent": 19, "fourth": null, "fourth_percent": 0, "nitrogen": 0}, "nominal_atomic_percent": {"Al": 6.54, "Hf": 25.82, "O": 65.58, "Si": 2.07}, "method": "One cell of this glass, which learned potentials quenched from the melt and DFT then relaxed. One cell's values scatter about the glass's. Springs kept the hot anions from pairing. So fast a quench leaves more disorder than a real glass has, and the composition may really crystallise or unmix. VASP then calculated the cells in r²SCAN+rVV10 at one k-point, without spin. A cell counts as relaxed if no force is over 0.15 eV/Å. A learned potential proposes how the ions follow a strain or a field, and directions in which it slides are pinned. That can leave one cell's modulus a fifth too high. The moduli are Voigt's averages, an upper bound. Neighbours are counted within 1.32 times the cation's usual distance to its three nearest anions, and their means are over the cations. The mean bond length averages each kind of bond's median. The formation energy is from the elements' crystals and molecules, whose runs had their own cutoff and k-meshes, with no correction. The electrons' responses are plain r²SCAN's. The spectrum is of independent electrons on a finer mesh, with the empty bands raised by HSE06's shift. Tauc's line is fitted where α is 30,000 to 200,000 per cm, and no gap is given where it ends well below the cells' lowest transitions. The index is at 633 nm, from ε∞ in a finite field, with that spectrum's dispersion.", "check_against_measurements": {"summary": "Against measurements on dense films and bulk glasses of oxides and oxynitrides, this method's mean error, and its root-mean-square error in a change, were: density 1% low and 5% (45 cases); Young's modulus 18% low and 21% (29 cases); index 1% high and 3% (34 cases); dielectric constant κ 3% low and 37% (76 cases); Tauc gap 13% low and 23% (31 cases, and 1 with no value). Over amorphous materials of all sorts, they were 1% high and 2% for 50 bond lengths, and 1% high and 13% for 53 coordination numbers. No formation energy or thermal conductivity was compared.", "properties": {"density": {"bar": "met", "least_change_taken_as_resolved": "12%"}, "Young's modulus": {"bar": "missed, with an error in a change of 21% (23% among films), against a bar of 11% and 64% for predicting no change", "least_change_taken_as_resolved": "26%"}, "refractive index": {"bar": "missed, with an error in a change of 4.1% among films, against a bar of 3.5% and 19% for predicting no change", "least_change_taken_as_resolved": "7%"}, "dielectric constant κ": {"bar": "missed, with an error in a change of 37% (45% among films), against a bar of 15% and 90% for predicting no change", "least_change_taken_as_resolved": "57%"}, "Tauc gap": {"bar": "missed, with an error in a change of 23%, against a bar of 9% and 39% for predicting no change", "least_change_taken_as_resolved": "26%"}, "mean bond length": {"bar": "missed, with an error in a change of 2.7% among films, against a bar of 2% and 22% for predicting no change", "least_change_taken_as_resolved": "4%"}, "mean coordination number": {"bar": "missed, with an error in a change of 13% (15% among films), against a bar of 10% and 69% for predicting no change", "least_change_taken_as_resolved": "17%"}}}, "atoms_in_the_cell": {"Al": 8, "Hf": 26, "O": 68, "Si": 2}, "density_g_per_cm3": 8.092, "youngs_modulus_gpa": 151.274, "mean_coordination": 5.861, "mean_bond_length_angstrom": 2.049, "formation_energy_ev_per_atom": -3.565, "static_dielectric_constant": 16.345, "refractive_index": 2.006, "tauc_gap_ev": 5.505, "bulk_modulus_gpa": 122.827, "shear_modulus_gpa": 58.419, "electronic_dielectric_constant": 3.917, "hse06_gap_between_levels_at_gamma_ev": 5.341, "failures": [], "structure_from_the_learned_potential": {"cubic_cell_side_angstrom": 10.733, "positions_angstrom": {"Al": [[9.247, 7.889, 10.55], [1.167, 6.316, 10.481], [3.805, 5.277, 10.105], [8.719, 7.176, 7.395], [1.049, 0.541, 6.012], [4.178, 2.159, 5.926], [5.446, 8.956, 10.419], [8.442, 2.751, 2.748]], "Hf": [[5.63, 4.303, 1.99], [3.159, 7.394, 2.116], [1.954, 10.63, 3.084], [8.388, 2.851, 8.353], [5.436, 0.864, 3.002], [5.417, 7.333, 7.555], [6.49, 7.442, 1.852], [9.532, 10.29, 8.457], [1.513, 3.351, 8.408], [10.099, 3.275, 0.227], [5.012, 3.236, 8.438], [3.723, 9.254, 5.504], [7.052, 4.195, 5.717], [2.61, 3.306, 3.359], [8.963, 10.252, 1.907], [7.069, 1.404, 0.19], [3.175, 1.949, 0.262], [4.534, 6.035, 4.645], [2.683, 10.663, 8.5], [2.238, 7.128, 7.823], [10.566, 5.641, 2.6], [5.811, 10.704, 7.992], [8.355, 0.44, 5.366], [7.186, 5.551, 9.906], [10.363, 3.114, 4.801], [0.966, 9.464, 0.166]], "O": [[8.723, 9.628, 3.92], [8.963, 6.197, 10.172], [1.255, 1.784, 4.751], [4.58, 9.178, 8.873], [4.913, 8.669, 1.341], [3.783, 7.859, 4.006], [9.348, 8.281, 8.644], [10.184, 3.556, 8.899], [0.45, 4.94, 0.634], [0.719, 10.289, 8.991], [6.895, 4.3, 8.104], [5.751, 2.81, 6.43], [8.163, 8.39, 1.233], [1.75, 7.955, 9.577], [6.901, 7.671, 3.806], [5.962, 5.934, 6.119], [6.585, 0.763, 4.593], [1.641, 6.367, 2.795], [0.121, 7.551, 0.625], [9.638, 9.747, 10.652], [1.192, 2.404, 10.306], [8.858, 1.185, 9.393], [0.65, 6.776, 6.684], [3.404, 3.255, 7.141], [6.745, 2.626, 2.24], [9.304, 1.528, 3.856], [6.494, 1.853, 8.839], [3.668, 3.735, 1.694], [2.468, 1.545, 2.135], [8.634, 2.468, 6.368], [0.662, 3.642, 3.127], [4.006, 10.363, 3.661], [7.2, 6.894, 8.197], [8.612, 7.966, 5.857], [2.25, 9.112, 1.809], [7.04, 5.569, 1.347], [7.689, 10.584, 7.262], [9.096, 5.485, 6.892], [4.087, 6.173, 8.599], [1.52, 5.437, 8.886], [3.122, 4.728, 4.64], [8.945, 1.572, 1.253], [10.467, 5.226, 4.684], [6.546, 10.297, 9.953], [4.139, 1.35, 9.017], [9.424, 7.145, 3.318], [9.27, 4.068, 1.919], [5.865, 4.481, 4.053], [1.773, 10.009, 4.99], [3.698, 7.176, 6.309], [4.136, 0.464, 6.593], [0.236, 10.459, 2.015], [5.068, 1.47, 0.879], [2.622, 0.003, 10.553], [1.631, 1.374, 7.483], [5.543, 9.071, 6.522], [2.891, 6.274, 0.416], [4.816, 6.169, 2.505], [10.156, 0.08, 6.491], [5.379, 4.461, 10.401], [3.255, 3.642, 9.632], [2.471, 9.137, 7.209], [7.977, 3.444, 10.373], [4.16, 2.194, 4.173], [8.373, 3.794, 4.273], [6.987, 0.052, 1.863], [6.117, 7.298, 10.38], [0.541, 3.957, 6.577]], "Si": [[10.609, 5.449, 6.265], [8.441, 7.999, 4.262]]}}, "structure_relaxed_by_dft": {"cubic_cell_side_angstrom": 10.719, "positions_angstrom": {"Al": [[9.233, 7.876, 10.541], [1.174, 6.316, 10.466], [3.789, 5.259, 10.091], [8.718, 7.158, 7.391], [1.046, 0.527, 6.007], [4.16, 2.163, 5.917], [5.435, 8.948, 10.408], [8.43, 2.747, 2.742]], "Hf": [[5.622, 4.298, 1.989], [3.146, 7.386, 2.123], [1.95, 10.621, 3.094], [8.381, 2.849, 8.33], [5.424, 0.858, 2.988], [5.416, 7.324, 7.554], [6.474, 7.427, 1.852], [9.507, 10.275, 8.457], [1.51, 3.341, 8.382], [10.084, 3.271, 0.222], [5.009, 3.241, 8.427], [3.722, 9.243, 5.496], [7.05, 4.194, 5.715], [2.604, 3.311, 3.334], [8.952, 10.241, 1.91], [7.062, 1.416, 0.183], [3.17, 1.946, 0.255], [4.541, 6.028, 4.645], [2.676, 10.632, 8.492], [2.246, 7.119, 7.818], [10.543, 5.633, 2.577], [5.793, 10.7, 7.981], [8.341, 0.439, 5.366], [7.179, 5.536, 9.891], [10.351, 3.103, 4.788], [0.961, 9.462, 0.178]], "O": [[8.703, 9.614, 3.915], [8.96, 6.178, 10.161], [1.248, 1.759, 4.726], [4.571, 9.163, 8.86], [4.915, 8.678, 1.351], [3.777, 7.844, 4.002], [9.338, 8.262, 8.646], [10.173, 3.558, 8.876], [0.462, 4.935, 0.628], [0.714, 10.28, 8.985], [6.897, 4.296, 8.078], [5.736, 2.803, 6.426], [8.148, 8.368, 1.232], [1.759, 7.954, 9.569], [6.879, 7.662, 3.813], [5.966, 5.925, 6.123], [6.567, 0.756, 4.583], [1.637, 6.348, 2.793], [0.123, 7.546, 0.628], [9.614, 9.738, 10.643], [1.189, 2.395, 10.29], [8.858, 1.196, 9.387], [0.64, 6.767, 6.691], [3.388, 3.264, 7.129], [6.732, 2.62, 2.246], [9.281, 1.514, 3.843], [6.492, 1.858, 8.824], [3.663, 3.736, 1.672], [2.474, 1.543, 2.131], [8.618, 2.451, 6.348], [0.654, 3.631, 3.106], [3.997, 10.346, 3.669], [7.202, 6.89, 8.2], [8.603, 7.963, 5.863], [2.248, 9.106, 1.81], [7.028, 5.555, 1.335], [7.681, 10.58, 7.265], [9.069, 5.466, 6.86], [4.085, 6.155, 8.591], [1.53, 5.426, 8.879], [3.123, 4.725, 4.623], [8.934, 1.579, 1.247], [10.46, 5.217, 4.663], [6.539, 10.283, 9.933], [4.137, 1.349, 8.999], [9.402, 7.134, 3.317], [9.248, 4.066, 1.91], [5.867, 4.477, 4.048], [1.771, 9.983, 4.992], [3.707, 7.167, 6.306], [4.119, 0.466, 6.585], [0.237, 10.456, 2.01], [5.068, 1.479, 0.874], [2.628, 10.717, 10.543], [1.633, 1.371, 7.466], [5.543, 9.066, 6.524], [2.895, 6.269, 0.419], [4.815, 6.16, 2.503], [10.139, 0.078, 6.491], [5.373, 4.443, 10.369], [3.246, 3.629, 9.614], [2.462, 9.117, 7.196], [7.97, 3.445, 10.346], [4.143, 2.194, 4.163], [8.374, 3.787, 4.265], [6.985, 0.058, 1.861], [6.089, 7.283, 10.371], [0.541, 3.947, 6.558]], "Si": [[10.595, 5.442, 6.244], [8.425, 7.99, 4.266]]}}, "run_times": ["melt and quench on the learned potential PET-MAD-S 1.6 (with VASP's single points, to correct its pressure), 5 runs (96 to 104 atoms): 5,574 to 7,128 s each on 4 vCPUs (AMD EPYC).", "r²SCAN+rVV10 relaxation in VASP, 6 runs (96 to 104 atoms): 224 to 727 s each on 16 vCPUs (AMD EPYC, Intel Xeon).", "r²SCAN response to a field in VASP, 4 runs (96 to 104 atoms): 964 to 1,831 s each on 16 vCPUs (AMD EPYC, Intel Xeon).", "r²SCAN+rVV10 force constants in VASP, 4 runs (96 to 104 atoms): 486 to 741 s each on 16 vCPUs (AMD EPYC, Intel Xeon).", "r²SCAN+rVV10 elastic constants in VASP, 5 runs (96 to 104 atoms): 764 to 1,827 s each on 16 vCPUs (AMD EPYC, Intel Xeon).", "HSE06 levels in VASP, 4 runs (96 to 104 atoms): 253 to 365 s each on 16 vCPUs (AMD EPYC, Intel Xeon).", "r²SCAN optical spectrum in VASP, 4 runs (96 to 104 atoms): 489 to 596 s each on 16 vCPUs (AMD EPYC, Intel Xeon).", "melt and quench on the learned potential PET-MAD-S 1.6 (99 atoms): 4,615 s on 4 vCPUs (Intel Xeon).", "r²SCAN+rVV10 elastic constants in VASP, with no result: 1,323 s on 16 vCPUs (AMD EPYC)."]}